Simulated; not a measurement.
{"material": "amorphous SiO₂/largely crystalline HfO₂ with an oxide layer of 75% W and 25% Lu", "family": "dipole layers between amorphous silica and largely crystalline hafnia", "design": {"dopant": "Lu", "codopant": "W", "share": 75}, "added_cations_1e14_per_cm2": {"Lu": 1.81, "W": 5.44}, "method": "Learned potentials made this structure. NEP89 quenched the two films, and PET-MAD relaxed them, and then, with every mass set to 25 u, melted the middle of the stack at 5000 K, held it at 3200 K for 4.5 ps, cooled it to 1400 K in 9 ps and then to 100 K, and relaxed it. r²SCAN at 500 eV (PAW, Γ point, dipole correction) then relaxed it for up to 12 steps, towards 0.12 eV/Å. Atoms tagged 0 stayed where the potentials put them, and those tagged 2 moved as one body. The undoped stacks' and crystalline oxides' values were calculated beforehand in the DFT code, with the same PAW files. A threshold shift is the vacuum step of a blank, which is the same stack with a layer of HfO₂, less this stack's.", "check_against_measurements": "This method missed its check: for six elements, differences between mean shifts were 0.32 V off, where 0.25 was allowed and predicting no change gives 0.44. That supports a large change's direction, and not its size. The other quantities are unchecked. No measured shift was compared for Lu. No measured shift was compared for W.", "limits": "There is no silicon channel, gate metal or fixed charge, and the layer was put at the interface by hand. The potentials have no explicit long-range electrostatics. PET-MAD's energies favour large dipoles more than r²SCAN's do, so it probably exaggerates differences between layers. The slab's free faces can set its gap. The melt's height is fixed by an assumed volume for each oxide, which the added thickness mostly repeats.", "note": "This is one small glass. Its step scatters from glass to glass by 0.6 to 1.2 V, depending on the layer, so only the mean of many is a prediction. A state's shares are as the DFT code divides it among the atoms, and another division would give other shares.", "zero_of_the_shifts": "The blank only adds HfO₂ to HfO₂, which should shift nothing, yet its vacuum step lies 0.26 ± 0.05 V from that of the stack with no layer, for an unknown cause. So the zero of these shifts is unsure by about that much, and those from the blank were mostly more negative than the measured ones. This layer's mean shift is negative from the blank and positive from the stack with no layer, so the calculation doesn't show which way it moves a threshold.", "threshold_shift_of_all_cells_V": {"mean": -0.038, "standard_error": 0.074, "cells": 126, "mean_from_the_stack_with_no_layer": 0.243}, "r2SCAN": {"vacuum_step_hafnia_less_silica_eV": -1.575, "slab_gap_eV": 3.57, "highest_filled_state_shares": {"O": 0.95, "Si": 0.0, "Hf": 0.05, "W": 0.0, "Lu": 0.0}, "lowest_empty_state_shares": {"O": 0.39, "Si": 0.02, "Hf": 0.01, "W": 0.58, "Lu": 0.0}, "threshold_shift_V": 0.568, "largest_force_left_eV_per_angstrom": 0.252, "dopants": {"Lu": {"effective_coordination_number": 4.96, "oxygen_bond_angstrom": 2.171, "share_of_its_oxygens_on_Si": 0.0, "share_of_its_oxygens_on_Hf": 0.44}, "W": {"effective_coordination_number": 4.47, "oxygen_bond_angstrom": 1.824, "share_of_its_oxygens_on_Si": 0.15, "share_of_its_oxygens_on_Hf": 0.44}}, "Si_O_Si_bridges": 46, "oxygens_on_one_Si": 4, "O_O_bonds": 0}, "structure_from_the_learned_potentials": {"cell_angstrom": [10.5, 10.5, 30.0], "elements": "O Si O Si O O O O O O Si O Si O O O O Si O Si O O O Si O O Si O O O O Si Si Si O O Si O Si O O O O O O O Si Si Si O Si O Si Si O Si O O O O Si O Si Si O O O O O O Si O O Hf O O Hf Hf Hf Hf O Hf O O Hf O Hf Hf Hf Hf O Hf O O O Hf O O Hf Hf O O O O O O O O O O O Hf Hf O O O O O Hf O Hf Hf O Hf Hf O O O Hf O O O O O O O Hf O O O O O O O O O O O W O O O Lu O W W O Lu O O O W O O O O O O W W O O O", "tags": "01110011101001001010010001100110000011100011000111010000011110111111101121121222211212222111122112211222212212121121222121121112222112111112121111111111111111111111111111111", "positions_angstrom": [[3.092, 1.121, 7.407], [0.233, 8.553, 11.402], [5.402, 5.84, 9.529], [5.723, 9.056, 10.607], [2.183, 6.984, 5.616], [3.866, 6.94, 7.657], [1.623, 2.198, 9.403], [10.309, 7.692, 10.102], [2.8, 0.884, 11.329], [9.058, 6.115, 8.325], [2.735, 9.91, 10.594], [5.565, 9.463, 7.249], [1.804, 0.98, 8.373], [0.514, 5.168, 9.907], [3.583, 2.873, 5.593], [0.832, 9.074, 6.255], [9.306, 1.327, 9.728], [8.568, 6.41, 6.815], [1.921, 10.106, 9.209], [7.041, 9.083, 7.81], [3.903, 4.361, 7.89], [10.316, 7.742, 12.733], [1.005, 6.893, 7.928], [4.42, 4.039, 6.376], [9.868, 6.897, 5.925], [5.678, 7.676, 11.445], [6.682, 1.328, 11.454], [9.535, 0.22, 5.246], [8.294, 2.97, 7.876], [0.367, 1.802, 11.795], [4.188, 9.356, 10.198], [8.001, 0.454, 5.779], [0.483, 0.132, 5.981], [3.167, 1.306, 5.802], [6.786, 10.088, 5.041], [8.024, 4.979, 6.192], [1.822, 5.085, 10.879], [7.525, 5.913, 11.146], [8.376, 4.637, 11.687], [7.524, 7.674, 7.057], [7.779, 2.079, 5.601], [0.487, 0.898, 7.428], [6.818, 8.922, 9.4], [9.693, 5.153, 12.451], [7.997, 10.326, 7.308], [5.934, 3.531, 6.583], [3.774, 6.914, 6.012], [8.267, 2.538, 9.421], [1.77, 2.117, 11.02], [1.833, 8.879, 11.455], [7.532, 3.424, 6.524], [5.206, 5.095, 12.111], [3.947, 5.738, 8.763], [5.308, 9.598, 5.652], [4.627, 8.132, 5.3], [0.841, 7.464, 6.404], [4.285, 0.281, 5.234], [6.813, 1.97, 9.952], [6.188, 10.295, 11.515], [9.874, 9.897, 11.418], [9.57, 0.956, 11.289], [4.343, 5.45, 5.548], [10.454, 6.451, 9.08], [5.933, 6.13, 11.036], [8.719, 3.759, 10.374], [1.635, 5.958, 12.218], [2.252, 3.607, 11.388], [2.938, 5.815, 9.987], [8.191, 1.28, 12.096], [1.712, 0.873, 5.17], [0.252, 6.217, 13.016], [7.503, 3.806, 12.715], [3.716, 3.127, 22.952], [6.382, 8.204, 18.966], [2.513, 4.707, 21.297], [8.917, 8.374, 24.907], [1.406, 4.808, 19.58], [10.214, 3.122, 24.535], [2.302, 8.375, 23.434], [4.966, 3.123, 24.536], [6.437, 10.123, 23.144], [6.406, 1.532, 18.993], [0.52, 1.37, 18.032], [8.966, 6.622, 22.949], [8.85, 9.891, 20.692], [8.917, 1.376, 24.906], [10.214, 6.622, 24.534], [10.215, 10.122, 24.535], [7.551, 1.373, 23.431], [5.677, 8.816, 15.65], [7.236, 10.133, 19.318], [4.007, 3.149, 20.822], [2.775, 0.205, 19.174], [8.966, 10.122, 22.949], [3.668, 8.376, 24.91], [6.472, 4.963, 19.54], [4.993, 8.621, 20.406], [3.667, 4.88, 24.911], [2.301, 4.876, 23.435], [3.824, 6.743, 20.709], [6.375, 2.321, 14.738], [0.858, 4.873, 24.957], [3.667, 1.376, 24.909], [8.917, 4.874, 24.907], [1.189, 6.625, 23.146], [7.653, 1.391, 17.161], [8.968, 3.123, 22.948], [6.11, 8.372, 24.955], [8.156, 1.371, 21.229], [6.439, 3.122, 23.146], [5.034, 4.918, 21.055], [4.965, 10.122, 24.536], [3.545, 10.43, 17.115], [5.174, 6.526, 19.13], [6.11, 1.373, 24.957], [7.677, 3.135, 19.331], [1.188, 3.123, 23.147], [1.188, 10.125, 23.147], [7.552, 4.873, 23.431], [1.953, 9.05, 17.435], [2.301, 1.374, 23.435], [9.015, 6.775, 20.87], [4.039, 9.812, 15.331], [7.551, 8.374, 23.432], [3.767, 10.102, 20.896], [0.039, 6.937, 16.951], [2.675, 8.436, 21.358], [3.716, 10.124, 22.951], [4.965, 6.622, 24.535], [6.438, 6.622, 23.144], [3.717, 6.626, 22.951], [10.083, 5.191, 20.229], [6.649, 7.398, 16.894], [0.859, 8.373, 24.959], [7.758, 4.859, 21.306], [2.549, 1.452, 21.32], [8.959, 3.226, 20.848], [10.126, 8.316, 20.85], [7.609, 8.369, 21.305], [0.859, 1.372, 24.959], [9.659, 9.255, 18.497], [6.11, 4.872, 24.957], [5.1, 1.282, 20.602], [2.633, 3.01, 19.214], [0.224, 0.331, 20.535], [2.4, 6.47, 19.407], [6.661, 4.871, 17.45], [0.821, 3.466, 15.202], [0.22, 8.699, 17.2], [4.19, 5.172, 16.543], [1.439, 4.588, 17.513], [5.149, 9.206, 17.614], [3.736, 3.187, 17.297], [2.607, 1.574, 16.403], [1.305, 1.37, 19.64], [7.598, 1.244, 15.403], [9.219, 4.493, 16.507], [0.574, 1.446, 15.887], [4.961, 1.373, 17.571], [6.429, 4.862, 14.724], [10.388, 9.796, 15.824], [5.809, 5.793, 16.151], [5.152, 3.391, 19.059], [4.128, 3.58, 14.196], [7.162, 10.034, 14.984], [5.187, 7.118, 14.873], [0.463, 6.068, 14.595], [9.193, 1.659, 14.802], [0.308, 4.93, 16.086], [5.619, 3.733, 13.339], [5.554, 2.186, 12.257], [0.379, 2.896, 20.275], [7.744, 6.677, 19.303]]}, "structure_after_r2SCAN": {"cell_angstrom": [10.5, 10.5, 30.0], "elements": "O Si O Si O O O O O O Si O Si O O O O Si O Si O O O Si O O Si O O O O Si Si Si O O Si O Si O O O O O O O Si Si Si O Si O Si Si O Si O O O O Si O Si Si O O O O O O Si O O Hf O O Hf Hf Hf Hf O Hf O O Hf O Hf Hf Hf Hf O Hf O O O Hf O O Hf Hf O O O O O O O O O O O Hf Hf O O O O O Hf O Hf Hf O Hf Hf O O O Hf O O O O O O O Hf O O O O O O O O O O O W O O O Lu O W W O Lu O O O W O O O O O O W W O O O", "tags": "01110011101001001010010001100110000011100011000111010000011110111111101121121222211212222111122112211222212212121121222121121112222112111112121111111111111111111111111111111", "positions_angstrom": [[3.092, 1.121, 7.407], [0.235, 8.578, 11.378], [5.399, 5.845, 9.535], [5.741, 9.078, 10.624], [2.183, 6.984, 5.616], [3.866, 6.94, 7.657], [1.621, 2.203, 9.395], [10.311, 7.719, 10.079], [2.804, 0.906, 11.327], [9.058, 6.115, 8.325], [2.746, 9.929, 10.6], [5.565, 9.463, 7.249], [1.804, 0.98, 8.373], [0.497, 5.181, 9.922], [3.583, 2.873, 5.593], [0.832, 9.074, 6.255], [9.316, 1.371, 9.724], [8.568, 6.41, 6.815], [1.936, 10.112, 9.21], [7.041, 9.083, 7.81], [3.903, 4.361, 7.89], [10.298, 7.772, 12.702], [1.005, 6.893, 7.928], [4.42, 4.039, 6.376], [9.868, 6.897, 5.925], [5.677, 7.691, 11.448], [6.711, 1.343, 11.494], [9.535, 0.22, 5.246], [8.294, 2.97, 7.876], [0.38, 1.825, 11.794], [4.209, 9.396, 10.218], [8.001, 0.454, 5.779], [0.483, 0.132, 5.981], [3.167, 1.306, 5.802], [6.786, 10.088, 5.041], [8.024, 4.979, 6.192], [1.815, 5.115, 10.887], [7.523, 5.935, 11.156], [8.348, 4.669, 11.758], [7.524, 7.674, 7.057], [7.779, 2.079, 5.601], [0.487, 0.898, 7.428], [6.817, 8.937, 9.401], [9.706, 5.183, 12.452], [7.997, 10.326, 7.308], [5.934, 3.531, 6.583], [3.774, 6.914, 6.012], [8.248, 2.564, 9.438], [1.779, 2.14, 11.011], [1.836, 8.897, 11.449], [7.532, 3.424, 6.524], [5.201, 5.12, 12.11], [3.947, 5.738, 8.763], [5.308, 9.598, 5.652], [4.627, 8.132, 5.3], [0.841, 7.464, 6.404], [4.285, 0.281, 5.234], [6.809, 1.961, 9.975], [6.224, 10.305, 11.545], [9.885, 9.929, 11.378], [9.582, 0.988, 11.278], [4.343, 5.45, 5.548], [10.451, 6.459, 9.081], [5.932, 6.144, 11.042], [8.655, 3.76, 10.446], [1.645, 5.994, 12.223], [2.245, 3.633, 11.372], [2.923, 5.83, 9.971], [8.229, 1.323, 12.117], [1.712, 0.873, 5.17], [0.259, 6.256, 13.017], [7.48, 3.943, 12.88], [3.173, 3.407, 23.242], [5.9, 8.415, 19.222], [1.977, 4.964, 21.588], [8.374, 8.653, 25.197], [0.885, 5.059, 19.826], [9.67, 3.402, 24.825], [1.759, 8.654, 23.724], [4.422, 3.402, 24.827], [5.894, 10.402, 23.435], [6.071, 1.785, 19.482], [0.242, 1.692, 18.081], [8.423, 6.901, 23.239], [8.311, 10.192, 21.078], [8.373, 1.655, 25.197], [9.67, 6.902, 24.825], [9.672, 10.401, 24.826], [7.007, 1.652, 23.721], [5.381, 8.962, 15.877], [6.86, 10.328, 19.631], [3.468, 3.408, 21.149], [2.316, 0.491, 19.402], [8.422, 10.401, 23.24], [3.124, 8.655, 25.2], [5.952, 5.219, 19.832], [4.464, 8.928, 20.61], [3.124, 5.159, 25.201], [1.758, 5.155, 23.725], [3.296, 7.02, 20.985], [6.157, 2.458, 14.954], [0.315, 5.152, 25.247], [3.124, 1.656, 25.2], [8.374, 5.154, 25.198], [0.645, 6.904, 23.436], [7.224, 1.706, 17.58], [8.424, 3.403, 23.239], [5.567, 8.652, 25.245], [7.551, 1.699, 21.482], [5.896, 3.402, 23.436], [4.497, 5.202, 21.349], [4.422, 10.402, 24.826], [3.298, 10.66, 17.372], [4.687, 6.787, 19.436], [5.566, 1.652, 25.248], [7.288, 3.479, 19.607], [0.645, 3.403, 23.438], [0.645, 10.404, 23.437], [7.008, 5.152, 23.722], [1.867, 9.153, 17.641], [1.757, 1.654, 23.725], [8.49, 7.058, 21.139], [3.844, 10.102, 15.576], [7.007, 8.653, 23.722], [3.238, 10.39, 21.169], [-0.178, 7.178, 16.803], [2.153, 8.699, 21.648], [3.173, 10.404, 23.241], [4.421, 6.902, 24.825], [5.894, 6.902, 23.434], [3.174, 6.905, 23.241], [9.623, 5.454, 20.681], [6.13, 7.438, 17.125], [0.316, 8.653, 25.249], [7.228, 5.15, 21.598], [1.972, 1.711, 21.572], [8.509, 3.572, 21.136], [9.534, 8.631, 20.852], [7.092, 8.612, 21.634], [0.316, 1.652, 25.249], [9.518, 9.544, 18.128], [5.566, 5.151, 25.247], [4.6, 1.499, 21.001], [2.188, 3.325, 19.443], [-0.381, 0.604, 20.512], [1.937, 6.687, 19.646], [5.909, 4.948, 17.699], [0.544, 3.707, 15.418], [0.192, 8.921, 17.028], [3.627, 5.271, 16.509], [0.6, 4.874, 17.826], [4.884, 9.431, 17.814], [3.558, 3.396, 17.664], [2.479, 1.865, 16.661], [0.821, 1.643, 19.754], [7.31, 1.45, 15.839], [8.72, 4.94, 16.182], [0.529, 1.686, 15.886], [4.664, 1.548, 18.039], [6.043, 4.996, 14.872], [10.676, 10.022, 15.608], [5.283, 5.898, 16.251], [4.75, 3.55, 19.528], [3.93, 3.58, 13.916], [6.954, 10.203, 15.47], [4.756, 7.296, 15.06], [0.454, 6.173, 14.598], [8.937, 1.8, 15.307], [-0.1, 5.225, 16.143], [5.548, 3.78, 13.393], [5.628, 2.208, 12.335], [-0.133, 3.147, 20.419], [7.27, 6.892, 19.555]]}, "run_times": ["melt and quench of 2 cells with the learned potential PET-MAD, 64 runs (173 atoms): 2,756 to 6,761 s each on 4 vCPUs (AMD EPYC, Intel Xeon).", "r²SCAN relaxation, 127 runs (173 atoms): 136 to 1,190 s each on 16 vCPUs (AMD EPYC, Intel Xeon).", "HSE06 single point, 4 runs (173 atoms): 491 to 932 s each on 16 vCPUs (AMD EPYC, Intel Xeon)."]}